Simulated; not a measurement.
{"formula": "Sn21O6(OH)14Cl16", "space_group": "R32", "property": "effective masses", "method": {"name": "r²SCAN without spin–orbit coupling or phonons, as the bare bands' conductivity masses, averaged over each edge's carriers at 300 K", "program": "The DFT code and BoltzTraP2 26.3.1", "known_error": "We have no test on bands as narrow as its holes', whose masses depend strongly on the functional, and whose real carriers often hop as small polarons, while in our tests the electrons' masses of 12 semiconductors were 8% off HSE06's."}, "notes": ["A carrier's mass is the harmonic mean over directions.", "The distance to the next band is the least at one k-point, among the states within 0.1 eV of the edge.", "A density-of-states mass gives the effective density of states at 300 K, and can lie under the conductivity mass where a band isn't parabolic.", "Spin–orbit coupling on its heavy atoms can change the masses markedly.", "Coordinates of k are in the reciprocal axes of the conventional cell.", "The remaining notes are on the crystal's structure and ground state.", "The gap in r²SCAN is typically 20 to 30% too narrow, by our tests."], "caution": "Some of these results are doubtful; see the notes after them.", "values": {"electron_mass_mₑ": 2.9, "electron_masses_by_direction_mₑ": {"in the ab plane": 5.6, "along c": 1.4}, "electron_density_of_states_mass_mₑ": 5.7, "effective_density_of_conduction_states_at_300_K_per_cm3": 3.4e+20, "conduction_bottom_at": "near k = (0.01, 0.27, 1.23)", "distance_to_the_next_conduction_band_eV": 0.0, "hole_mass_mₑ": 18, "hole_masses_by_direction_mₑ": {"in the ab plane": 20, "along c": 15}, "hole_density_of_states_mass_mₑ": 11, "effective_density_of_valence_states_at_300_K_per_cm3": 8.9e+20, "valence_top_at": "zone-boundary point k = (0, 0.5, 1)", "distance_to_the_next_valence_band_eV": 0.0}, "structure": {"cell": {"a": 10.11, "c": 43.993}, "sites": [["Sn", "6c", 0, 0, 0.0677], ["Sn", "6c", 0, 0, 0.3031], ["Sn", "6c", 0, 0, 0.4091], ["Sn", "9d", 0.2712, 0, 0], ["Sn", "18f", 0.0012, 0.7396, 0.7617], ["Sn", "18f", 0.0345, 0.2193, 0.1298], ["O", "6c", 0, 0, 0.1531], ["O", "18f", -0.0093, 0.1589, 0.6659], ["O", "18f", 0.0058, 0.8302, 0.5609], ["O", "18f", 0.0179, 0.851, 0.8967], ["H", "6c", 0, 0, 0.1751], ["H", "18f", 0.0165, 0.8607, 0.4601], ["H", "18f", 0.0983, 0.2026, 0.3472], ["Cl", "3b", 0, 0, 0.5], ["Cl", "9e", 0.632, 0, 0.5], ["Cl", "18f", 0.0016, 0.6706, 0.6266], ["Cl", "18f", 0.0058, 0.3426, 0.6011]], "relaxed_in": "r²SCAN", "starting_structure": "a calculated one from the Materials Project"}, "ground_state": {"method": "r²SCAN", "program": "dft", "energy_above_hull_meV_per_atom": 0, "magnetic_order": "none"}, "notes_on_the_results": {"notes": ["HSE06 puts the conduction bottom at Γ, so the electrons' masses may differ from these."]}, "run_times": {"this_property": ["r²SCAN single point with band energies, 7 runs (71 atoms, 16 k-points): from 20 s (bands at 8 k-points) to 17 min (bands at 320 k-points) on 16 vCPUs, summing to 38 min.", "BoltzTraP2, band interpolation and Boltzmann transport (71 atoms, 22 bands, 259 irreducible k-points): 6 s on 4 vCPUs (AMD EPYC).", "Together these used 10 vCPU-hours."]}}